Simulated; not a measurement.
{"formula": "Sr3LaSb3", "space_group": "Cc", "property": "band gap under pressure", "method": {"name": "r²SCAN+rVV10, from cells of slightly less and more volume with the shape and atoms relaxed, at 0 K", "program": "dft", "known_error": "In our tests of r²SCAN on nine mostly stiff crystals without moments, the gap's dE/d ln V was on average 1.0 eV from the measured one and its dE/dP 7 meV per GPa, though a soft crystal's error per GPa can be many times that."}, "notes": ["The slopes leave out spin–orbit coupling, which can change them.", "The remaining notes are on the crystal's structure and ground state.", "Without spin–orbit coupling, a narrow gap in r²SCAN+rVV10 of a compound of Sb, Te, Hg or Tl can be too wide as well as too narrow.", "With spin–orbit coupling a gap in r²SCAN+rVV10 is usually too narrow, so it needn't be nearer the real one than the gap without."], "structure": {"cell": {"a": 9.898, "b": 13.92, "c": 8.588, "beta": 125.17}, "sites": [["Sr", "4a", 0, 0.0012, 0], ["Sr", "4a", 0.1034, 0.2484, 0.2178], ["Sr", "4a", 0.3127, 0.1803, 0.8502], ["La", "4a", 0.0679, 0.4281, 0.8566], ["Sb", "4a", 0.2404, 0.3809, 0.6058], ["Sb", "4a", 0.3189, 0.0602, 0.4861], ["Sb", "4a", 0.428, 0.3103, 0.2265]], "relaxed_in": "r²SCAN+rVV10", "starting_structure": "a guess, made by putting other elements into another crystal's structure, and relaxing or resizing it with learned potentials"}, "values": {"gap_slope_with_pressure_meV_per_GPa": -27.6, "gap_slope_with_log_volume_eV": 1.13, "least_direct_gap_slope_with_log_volume_eV": 1.5, "hydrostatic_bulk_modulus_GPa": 40.9}, "ground_state": {"method": "r²SCAN+rVV10", "program": "dft", "energy_above_hull_meV_per_atom": 0, "band_gap_eV": 0.97, "band_gap_with_spin_orbit_eV": 0.81, "magnetic_order": "none"}, "notes_on_the_results": {"notes": ["With 2% less and more volume (steps of 0.02 in ln V), and the shape and atoms relaxed, the pressure changes by +0.85 and −0.78 GPa, which is a bulk modulus of 40.9 GPa. Each 1% of volume changes a by 0.33%, b by 0.32% and c by 0.34%, and the angles too.", "The r²SCAN+rVV10 gap changes by −23 meV when squeezed and by +22 meV when stretched, so dE/d ln V is 1.13 eV and dE/dP is −27.6 meV per GPa.", "The least direct gap changes by −30 meV when squeezed and by +29 meV when stretched, so its dE/d ln V is 1.50 eV and its dE/dP is −36.6 meV per GPa."]}, "run_times": {"this_property": ["r²SCAN+rVV10 relaxation in a fixed cell, 7 runs (14 atoms, 90 k-points): from 16 s (1 step) to 74 s (4 steps) on 16 vCPUs, summing to 4.2 min.", "r²SCAN+rVV10 single point with band energies, 3 runs (14 atoms): from 11 s (3×3×3 k-mesh, bands at 37 k-points) to 30 s (60 k-points, bands at 52 k-points) on 16 vCPUs, summing to 67 s.", "Together these used 85 vCPU-minutes."]}}